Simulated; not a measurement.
{"formula": "Ag7PbP3S12", "space_group": "P2_1/c", "property": "relaxed structure and ground state", "method": {"name": "RPBE", "program": "dft", "in_general": "The crystal is relaxed with density functional theory in a plane-wave PAW code, using RPBE, a GGA functional, with spin. DFT starts from a learned potential's guess (PET-MAD or PET-OMat) where that lies near the starting structure, and from the starting structure too where the guess goes far. A few collinear magnetic orders are tried wherever a moment survives, and the relaxation keeps the starting symmetry unless such an order lowers it. All this is at 0 K, for perfectly ordered crystals, without zero-point energy, spin–orbit coupling, a Hubbard U or long-range dispersion forces.", "caveats": ["Spin–orbit coupling, which is left out, may narrow this gap. In our tests on 186 insulators with lead, pooled over methods from PBE and r²SCAN to hybrids and G₀W₀, it took 0.3 eV off the gap in the median, and up to 1.4."]}, "values": {"volume_Å3_per_atom": 25.3, "density_g_per_cm3": 4.11, "formation_energy_eV_per_atom": -0.201, "band_gap_eV": 1.79, "least_direct_gap_eV": 1.79, "magnetic_order": "none"}, "structure": {"cell": {"a": 11.231, "b": 10.478, "c": 22.91, "beta": 120.32}, "sites": [["Ag", "4e", 0.0167, 0.0749, 0.3895], ["Ag", "4e", 0.0631, 0.6522, 0.5696], ["Ag", "4e", 0.3046, 0.1046, 0.2442], ["Ag", "4e", 0.311, 0.6183, 0.0819], ["Ag", "4e", 0.3484, 0.6327, 0.9087], ["Ag", "4e", 0.3957, 0.4923, 0.5271], ["Ag", "4e", 0.3857, 0.1136, 0.758], ["Pb", "4e", 0.0986, 0.5241, 0.3066], ["P", "4e", 0.0366, 0.727, 0.4176], ["P", "4e", 0.3228, 0.7561, 0.7359], ["P", "4e", 0.344, 0.2435, 0.4036], ["S", "4e", 0.0717, 0.2618, 0.6871], ["S", "4e", 0.0923, 0.2298, 0.0443], ["S", "4e", 0.1312, 0.2369, 0.3503], ["S", "4e", 0.1484, 0.5539, 0.4392], ["S", "4e", 0.175, 0.6156, 0.953], ["S", "4e", 0.2169, 0.7394, 0.788], ["S", "4e", 0.2481, 0.5779, 0.1732], ["S", "4e", 0.2786, 0.5983, 0.6725], ["S", "4e", 0.3912, 0.0834, 0.8703], ["S", "4e", 0.422, 0.2476, 0.0064], ["S", "4e", 0.4243, 0.0892, 0.376], ["S", "4e", 0.4687, 0.2331, 0.1991]], "relaxed_in": "RPBE", "starting_structure": "a measured one from the Crystallography Open Database", "before_relaxation": {"space_group": "P2_1/c", "cell": {"a": 10.74, "b": 9.899, "c": 21.078, "beta": 118.68}, "sites": [["Ag", "4e", 0.0198, 0.1054, 0.4298], ["Ag", "4e", 0.0321, 0.6089, 0.5712], ["Ag", "4e", 0.3215, 0.1099, 0.2414], ["Ag", "4e", 0.3365, 0.6953, 0.0858], ["Ag", "4e", 0.3581, 0.6426, 0.9187], ["Ag", "4e", 0.3824, 0.5097, 0.5307], ["Ag", "4e", 0.3886, 0.1053, 0.7566], ["Pb", "4e", 0.0662, 0.5434, 0.2809], ["P", "4e", 0.0272, 0.7434, 0.417], ["P", "4e", 0.3133, 0.7493, 0.732], ["P", "4e", 0.3305, 0.2486, 0.4052], ["S", "4e", 0.0863, 0.2434, 0.6935], ["S", "4e", 0.1126, 0.2418, 0.0444], ["S", "4e", 0.115, 0.2376, 0.3516], ["S", "4e", 0.1424, 0.567, 0.4332], ["S", "4e", 0.173, 0.6031, 0.9599], ["S", "4e", 0.1973, 0.7095, 0.7837], ["S", "4e", 0.2389, 0.5788, 0.1696], ["S", "4e", 0.286, 0.5947, 0.66], ["S", "4e", 0.3788, 0.0693, 0.8726], ["S", "4e", 0.4021, 0.2494, 0.0137], ["S", "4e", 0.4211, 0.092, 0.3771], ["S", "4e", 0.4795, 0.2376, 0.1927]]}}, "measured": ["The calculation began from the structure of COD 4344998 (Fan et al., Inorganic Chemistry, 2017, doi:10.1021/acs.inorgchem.6b02667)."], "notes_on_the_results": {"notes": ["Relaxed Ag₇PbP₃S₁₂: space group P2_1/c, 92 atoms in the primitive cell, 25.30 Å³ per atom, 4.11 g/cm³", "Neighbours: Ag1 and Ag6 have 3 S at 2.55 to 2.60 Å and 1 Ag at 3.16 to 3.27 Å [AgS₃, with angles of 106 to 141°]. Ag2 has 3 S (1 at 2.43, 1 at 2.44 and 1 at 3.14 Å, the nearest two 160° apart) and 1 Ag at 3.27 Å [AgS₃, with angles of 93, 105 and 160°; 2 more S at 3.60 to 3.68 Å]. Ag3 has 4 S at 2.61 to 2.86 Å and 1 Ag at 3.06 Å [AgS₄ tetrahedron, angles 93 to 120°]. Ag4 has 3 S (1 at 2.55, 1 at 2.56 and 1 at 2.64 Å) [AgS₃, with angles of 109, 114 and 134°]. Ag5 has 4 S (1 at 2.62, 2 at 2.64 and 1 at 2.71 Å) [AgS₄ tetrahedron, angles 99 to 117°]. Ag7 has 4 S (2 at 2.56, 1 at 2.68 and 1 at 3.27 Å) and 1 Ag at 3.06 Å [AgS₄, with angles of 70 to 141°; 1 more S at 3.42 Å]. Pb has 5 S at 2.82 to 3.13 Å. P1, P2 and P3 have 4 S at 2.03 to 2.14 Å. S1, S3 and S6 have 1 P at 2.06 to 2.08 Å, 1 Ag at 2.55 to 2.66 Å and 1 Pb at 2.94 to 3.13 Å. S2 has 1 P at 2.03 Å and 1 Ag at 2.43 Å (P–S–Ag 100°). S4 has 1 P at 2.12 Å, 2 Ag at 2.56 and 3.14 Å and 1 Pb at 2.82 Å. S5, S7 and S11 have 1 P at 2.10 to 2.14 Å and 3 Ag at 2.55 to 2.71 Å. S8 has 1 P at 2.09 Å and 3 Ag (1 at 2.44, 1 at 2.61 and 1 at 3.27 Å). S9 has 1 P at 2.14 Å, 2 Ag at 2.55 and 2.56 Å and 1 Pb at 3.06 Å. S10 and S12 have 1 P at 2.05 to 2.06 Å and 2 Ag at 2.56 to 2.86 Å. The shortest Ag–P distance is 3.43 Å.", "DFT ends in this structure both from the starting structure and from a learned potential's guess.", "Formation energy: −0.201 eV per atom, from fcc Ag (space group Fm-3m), fcc Pb (space group Fm-3m), black P (space group Cmce; measured enthalpies usually start from red P or else from white P, which lies higher) and orthorhombic S₈ (space group Fddd).", "Magnetism: no moments survive from a start with parallel spins.", "Band gap (RPBE): 1.79 eV, direct, at Γ. Spin–orbit coupling, which is left out, may narrow this gap. In our tests on 186 insulators with lead, pooled over methods from PBE and r²SCAN to hybrids and G₀W₀, it took 0.3 eV off the gap in the median, and up to 1.4."]}, "run_times": {"this_calculation": ["The learned potential PET-MAD, first guess at the structure, which DFT may not use (92 atoms): 18 s on 4 vCPUs (Intel Xeon).", "RPBE single point, 3 runs (92 atoms): from 70 s (18 k-points) to 2.7 min (8 k-points, spin-polarised) on 16 vCPUs, summing to 5.1 min.", "RPBE relaxation, 4 runs (92 atoms): from 20 s (4 k-points, 2 steps) to 3.6 min (8 k-points, 13 steps) on 16 vCPUs, summing to 6.6 min.", "RPBE single point with band energies, 2 runs (92 atoms, 4 k-points): 53 s (bands at 5 k-points) and 2.9 min (bands at 38 k-points) on 16 vCPUs.", "Together these used 4.2 vCPU-hours."]}}